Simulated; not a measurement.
{"formula": "MnPtS4", "space_group": "C2/m", "property": "infrared spectrum", "method": {"name": "r²SCAN+rVV10, from the harmonic vibrations at Γ and the Born charges, with those charges from Berry phases, and with the electronic permittivity in PBEsol+U (U = 3.9 eV on Mn)", "program": "dft", "known_error": "In our tests of r²SCAN on 200 measured infrared and Raman lines of 41 crystals, half of the frequencies were within 1.6% and nine in ten within 7%, soft ones worst, but no intensity was compared with a measurement; none of those tests was on a magnet."}, "notes": ["By symmetry, the optical modes are 4Ag + 2Bg, seen in Raman spectra alone; and 3Au + 6Bu, seen in infrared spectra alone.", "Only a few kinds of bond are examined in naming a mode's motion, so it may also stretch others.", "The lines are at their harmonic, transverse frequencies. Stability away from Γ wasn't calculated. Intensities are areas, averaged over directions and for a mole of the formula as it's written. A relative one has the largest as 100, and is null where symmetry forbids the line. Brackets give the direction of the field that is absorbed. Only the main shares of the kinetic energy are given.", "The values leave out spin–orbit coupling.", "The remaining notes are on the crystal's structure and ground state.", "Without a U, the gap in r²SCAN+rVV10 of a compound with moments on an open d shell can be several times too narrow.", "r²SCAN+rVV10 can choose the wrong magnetic order, or give one to a crystal that really has none."], "values": {"infrared_active_lines": 9, "strongest_line_cm-1": null}, "structure": {"cell": {"a": 12.449, "b": 3.458, "c": 5.957, "beta": 118.3}, "sites": [["Mn", "2a", 0, 0, 0], ["Pt", "2d", 0, 0.5, 0.5], ["S", "4i", 0.117, 0, 0.4457], ["S", "4i", 0.3829, 0, 0.0453]], "relaxed_in": "r²SCAN+rVV10", "starting_structure": "a calculated one from the Alexandria database"}, "ground_state": {"method": "r²SCAN+rVV10", "program": "dft", "energy_above_hull_meV_per_atom": 28, "magnetic_order": "antiferromagnetic"}, "notes_on_the_results": {"notes": ["HSE06 gave no electronic permittivity. The response to a field didn't converge with the k-points of our usual mesh, and no finer one was run. So PBEsol stood in for HSE06, with a U of 3.9 eV on Mn. In our tests PBEsol+U's value was 8 to 34% above HSE06's in seven magnets, and 81% in one with a narrow gap, so it doesn't compare well with another crystal's in HSE06. In PBEsol+U the least direct gap is only 0.22 eV, under our limit of 0.3 eV, below which the response to a field may not be converged. So the spectrum's numbers are only as calculated, and none but the number of lines counts as a value.", "The Born charges, as means over directions and each element's atoms, are 3.54 for Mn, 1.81 for Pt and −1.34 for S. A line's dipole needn't follow from the mean Born charges, since their principal values run from 0.51 to 5.15 for Mn, from 0.03 to 2.80 for Pt and from −2.37 to −0.08 for S."]}, "run_times": {"this_property": ["r²SCAN+rVV10 finite-difference Γ-point phonons with their ground state (12 atoms, 225 k-points, spin-polarised): 12 min on 16 vCPUs (Intel Xeon).", "r²SCAN+rVV10 single point with Berry-phase polarisation, 13 runs (12 atoms, 11×11×11 k-mesh, spin-polarised): 35 s to 3.6 min each on 16 vCPUs, summing to 34 min.", "HSE06 single point (12 atoms, 40 k-points, spin-polarised): 39 s on 16 vCPUs (Intel Xeon).", "HSE06 DFPT permittivity and Born charges with their ground state (12 atoms, 40 k-points, spin-polarised): 44 min on 32 vCPUs (Intel Xeon).", "PBEsol+U single point, 12 runs (12 atoms, spin-polarised): from 8 s to 16 s (both of those: 54 k-points) on 4 vCPUs, summing to 2.3 min.", "PBEsol+U single point (12 atoms, 225 k-points, spin-polarised): 11 s on 16 vCPUs (Intel Xeon).", "PBEsol+U search for the lowest filling of the orbitals, 2 runs (12 atoms, 24 k-points, spin-polarised, light settings): 8 to 10 s each on 4 vCPUs.", "PBEsol+U single point with band energies, 3 runs (12 atoms, 225 k-points, spin-polarised): from 13 s (bands at 10 k-points) to 26 s (bands at 207 k-points) on 16 vCPUs (Intel Xeon), summing to 54 s.", "PBEsol+U DFPT permittivity and Born charges with their ground state (12 atoms, 225 k-points, 900-point k-mesh for the density and further k-points of its own for the field's response, spin-polarised): 3.3 min on 32 vCPUs (Intel Xeon).", "Together these used 38 vCPU-hours."]}}